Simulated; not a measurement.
{"formula": "NaAg2YF6", "space_group": "C2/m", "property": "Bader charges", "method": {"name": "r²SCAN, with Bader's analysis of the density", "program": "our DFT code", "known_error": "In our tests on over 100 crystals, our DFT code's and VASP's mean charges of an element differed by 0.01 e in the median, and by about 0.3 e at most, in perchlorates, where our DFT code's match a calculation with all the electrons."}, "notes": ["A Bader charge is not an oxidation state: in a salt it's usually smaller, and in an alloy it also counts how the atoms share the space.", "Our own script averages the atoms' charges, and gives any maximum of the density on a bond between two like atoms of a non-metal or metalloid to those atoms.", "The remaining notes are on the crystal's structure and ground state.", "r²SCAN puts Cu's and Ag's filled d levels too high, so such a compound's gap is typically 1 to 2 eV too narrow, and can close."], "structure": {"cell": {"a": 10.222, "b": 6.036, "c": 5.925, "beta": 125.19}, "sites": [["Na", "2a", 0, 0, 0], ["Ag", "4i", 0.2466, 0, 0.7711], ["Y", "2d", 0, 0.5, 0.5], ["F", "4i", 0.2583, 0, 0.3984], ["F", "8j", 0.0748, 0.2524, 0.8184]], "relaxed_in": "r²SCAN", "starting_structure": "a calculated one from the Alexandria database"}, "values": {"mean_charges_e": {"Na": 0.91, "Ag": 0.77, "Y": 2.37, "F": -0.8}, "mean_basin_volumes_Å3": {"Na": 7.7, "Ag": 20.7, "Y": 12.1, "F": 14.7}}, "ground_state": {"method": "r²SCAN", "program": "our DFT code", "energy_above_hull_meV_per_atom": 79, "magnetic_order": "none"}, "notes_on_the_results": {"notes": ["The remaining notes are on the crystal's structure and ground state.", "The crystal's relaxation began in space group P-1 with 10 atoms in the primitive cell, and ended within 0.03 Å of the higher symmetry of space group C2/m."]}, "run_times": {"this_property": ["Our DFT code, r²SCAN single point with Bader charges (10 atoms, 7×7×7 k-mesh): 14 s on 16 vCPUs (Intel Xeon)."]}}